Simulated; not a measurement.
{"material": "amorphous Si₆₄B₁₈Mg₁₈ oxide", "family": "silicate glasses and oxynitrides", "design": {"base": "Si", "second": "B", "second_percent": 18, "third": "Mg", "third_percent": 18, "fourth": null, "fourth_percent": 0, "nitrogen": 0}, "nominal_atomic_percent": {"B": 6.59, "Mg": 6.59, "O": 63.37, "Si": 23.44}, "method": "One cell of this glass, which learned potentials quenched from the melt and DFT then relaxed. One cell's values scatter about the glass's. Springs kept the hot anions from pairing. So fast a quench leaves more disorder than a real glass has, and the composition may really crystallise or unmix. VASP then calculated the cells in r²SCAN+rVV10 at one k-point, without spin. A cell counts as relaxed if no force is over 0.15 eV/Å. A learned potential proposes how the ions follow a strain or a field, and directions in which it slides are pinned. That can leave one cell's modulus a fifth too high. The moduli are Voigt's averages, an upper bound. Neighbours are counted within 1.32 times the cation's usual distance to its three nearest anions, and their means are over the cations. The mean bond length averages each kind of bond's median. The formation energy is from the elements' crystals and molecules, whose runs had their own cutoff and k-meshes, with no correction. The electrons' responses are plain r²SCAN's. The spectrum is of independent electrons on a finer mesh, with the empty bands raised by HSE06's shift. Tauc's line is fitted where α is 30,000 to 200,000 per cm, and no gap is given where it ends well below the cells' lowest transitions. The index is at 633 nm, from ε∞ in a finite field, with that spectrum's dispersion.", "check_against_measurements": {"summary": "Against measurements on dense films and bulk glasses of oxides and oxynitrides, this method's mean error, and its root-mean-square error in a change, were: density 1% low and 5% (45 cases); Young's modulus 18% low and 21% (29 cases); index 1% high and 3% (34 cases); dielectric constant κ 3% low and 37% (76 cases); Tauc gap 13% low and 23% (31 cases, and 1 with no value). Over amorphous materials of all sorts, they were 1% high and 2% for 50 bond lengths, and 1% high and 13% for 53 coordination numbers. No formation energy or thermal conductivity was compared.", "properties": {"density": {"bar": "met", "least_change_taken_as_resolved": "12%"}, "Young's modulus": {"bar": "missed, with an error in a change of 21% (23% among films), against a bar of 11% and 64% for predicting no change", "least_change_taken_as_resolved": "26%"}, "refractive index": {"bar": "missed, with an error in a change of 4.1% among films, against a bar of 3.5% and 19% for predicting no change", "least_change_taken_as_resolved": "7%"}, "dielectric constant κ": {"bar": "missed, with an error in a change of 37% (45% among films), against a bar of 15% and 90% for predicting no change", "least_change_taken_as_resolved": "57%"}, "Tauc gap": {"bar": "missed, with an error in a change of 23%, against a bar of 9% and 39% for predicting no change", "least_change_taken_as_resolved": "26%"}, "mean bond length": {"bar": "missed, with an error in a change of 2.7% among films, against a bar of 2% and 22% for predicting no change", "least_change_taken_as_resolved": "4%"}, "mean coordination number": {"bar": "missed, with an error in a change of 13% (15% among films), against a bar of 10% and 69% for predicting no change", "least_change_taken_as_resolved": "17%"}}}, "atoms_in_the_cell": {"B": 8, "Mg": 6, "O": 64, "Si": 23}, "density_g_per_cm3": 2.314, "youngs_modulus_gpa": 65.016, "mean_coordination": 3.892, "mean_bond_length_angstrom": 1.66, "formation_energy_ev_per_atom": -2.868, "bulk_modulus_gpa": 47.558, "shear_modulus_gpa": 25.554, "failures": [], "structure_from_the_learned_potential": {"cubic_cell_side_angstrom": 11.097, "positions_angstrom": {"B": [[2.274, 8.1, 7.571], [7.425, 5.548, 4.472], [6.022, 9.628, 2.249], [2.247, 2.932, 9.386], [0.519, 6.509, 3.424], [8.064, 8.736, 5.743], [8.774, 2.868, 8.181], [9.463, 10.39, 5.052]], "Mg": [[4.484, 10.804, 0.243], [10.514, 3.22, 10.705], [10.541, 5.967, 1.167], [1.043, 0.741, 10.621], [4.691, 3.533, 0.466], [2.972, 7.976, 4.626]], "O": [[10.32, 1.254, 11.063], [1.925, 6.827, 7.247], [8.668, 3.306, 9.476], [10.651, 5.677, 3.212], [1.734, 2.173, 1.191], [5.544, 3.585, 3.09], [3.305, 0.334, 7.275], [9.145, 4.687, 0.349], [0.7, 4.5, 0.526], [6.763, 3.404, 0.253], [6.195, 5.155, 4.96], [4.406, 7.289, 5.647], [10.304, 8.225, 8.545], [9.22, 9.942, 10.362], [4.998, 9.346, 7.201], [2.451, 9.006, 6.513], [6.369, 7.129, 1.005], [8.155, 9.945, 5.121], [9.912, 0.172, 5.979], [7.215, 8.016, 9.871], [3.556, 4.706, 4.552], [3.952, 10.289, 4.951], [8.06, 3.439, 7.173], [3.04, 2.418, 5.679], [2.889, 8.886, 2.975], [1.032, 7.175, 2.309], [6.764, 9.652, 1.097], [9.993, 2.772, 5.562], [7.489, 2.573, 4.726], [9.333, 10.812, 1.777], [1.008, 2.48, 9.619], [1.409, 4.513, 5.952], [2.92, 2.702, 8.227], [2.751, 10.814, 10.466], [6.915, 8.068, 5.921], [5.163, 1.547, 0.417], [6.095, 8.617, 3.148], [1.593, 3.101, 3.663], [0.925, 1.449, 6.834], [9.254, 8.211, 6.177], [2.541, 8.501, 8.834], [4.934, 6.209, 2.929], [9.695, 1.881, 7.972], [5.771, 6.905, 7.951], [2.926, 0.838, 3.099], [5.023, 10.582, 2.371], [7.748, 0.896, 10.992], [10.338, 7.565, 0.032], [6.919, 5.374, 9.815], [2.318, 8.357, 0.39], [3.334, 4.275, 1.62], [4.88, 9.048, 10.657], [5.319, 1.226, 4.218], [0.59, 9.746, 10.057], [0.262, 0.967, 3.012], [2.956, 3.576, 10.394], [8.386, 6.492, 8.036], [0.673, 9.783, 1.834], [10.274, 9.94, 4.051], [7.103, 1.699, 2.291], [8.531, 4.973, 5.018], [1.192, 6.822, 4.691], [7.519, 6.385, 3.384], [10.626, 6.128, 6.818]], "Si": [[2.18, 9.311, 10.195], [3.729, 10.072, 6.545], [10.675, 10.63, 2.652], [2.377, 3.697, 4.938], [6.267, 8.456, 0.018], [6.258, 7.082, 2.612], [2.507, 1.715, 7.025], [9.652, 7.271, 7.433], [10.444, 1.562, 6.556], [4.247, 0.14, 3.681], [6.724, 1.791, 0.721], [5.48, 7.847, 6.645], [8.52, 3.466, 5.597], [7.055, 6.721, 8.908], [4.982, 4.914, 3.883], [1.78, 8.561, 1.907], [7.898, 4.323, 10.549], [2.1, 3.794, 0.762], [1.636, 1.757, 2.772], [10.328, 8.753, 10.109], [9.173, 0.158, 0.208], [6.376, 2.276, 3.614], [0.988, 6.059, 6.154]]}}, "structure_relaxed_by_dft": {"cubic_cell_side_angstrom": 11.093, "positions_angstrom": {"B": [[2.278, 8.096, 7.563], [7.439, 5.555, 4.469], [6.021, 9.637, 2.242], [2.259, 2.922, 9.398], [0.499, 6.486, 3.421], [8.059, 8.726, 5.724], [8.784, 2.871, 8.187], [9.464, 10.384, 5.05]], "Mg": [[4.467, 10.827, 0.263], [10.519, 3.22, 10.725], [10.535, 5.971, 1.169], [1.029, 0.732, 10.609], [4.69, 3.55, 0.475], [2.963, 7.946, 4.617]], "O": [[10.312, 1.253, 11.069], [1.919, 6.825, 7.243], [8.678, 3.31, 9.485], [10.638, 5.639, 3.211], [1.724, 2.194, 1.196], [5.552, 3.597, 3.097], [3.307, 0.312, 7.267], [9.144, 4.7, 0.359], [0.702, 4.52, 0.522], [6.767, 3.407, 0.255], [6.205, 5.168, 4.963], [4.399, 7.262, 5.628], [10.303, 8.215, 8.543], [9.214, 9.945, 10.346], [5.005, 9.323, 7.167], [2.455, 8.992, 6.492], [6.362, 7.138, 1.003], [8.15, 9.939, 5.106], [9.912, 0.161, 5.985], [7.192, 8.023, 9.853], [3.561, 4.701, 4.558], [3.952, 10.291, 4.93], [8.082, 3.458, 7.178], [3.051, 2.41, 5.684], [2.885, 8.856, 2.967], [0.991, 7.175, 2.305], [6.761, 9.662, 1.084], [10.005, 2.766, 5.563], [7.498, 2.578, 4.738], [9.322, 10.793, 1.774], [1.012, 2.482, 9.634], [1.416, 4.5, 5.97], [2.932, 2.678, 8.239], [2.741, 10.812, 10.482], [6.916, 8.042, 5.897], [5.153, 1.562, 0.442], [6.099, 8.629, 3.144], [1.587, 3.101, 3.68], [0.936, 1.438, 6.831], [9.254, 8.214, 6.172], [2.546, 8.508, 8.822], [4.937, 6.22, 2.935], [9.699, 1.875, 7.978], [5.763, 6.886, 7.934], [2.918, 0.844, 3.089], [5.012, 10.587, 2.363], [7.734, 0.896, 10.993], [10.318, 7.572, 0.042], [6.919, 5.377, 9.814], [2.301, 8.334, 0.38], [3.333, 4.295, 1.634], [4.856, 9.058, 10.669], [5.324, 1.236, 4.213], [0.59, 9.739, 10.051], [0.252, 0.968, 3.005], [2.967, 3.572, 10.405], [8.38, 6.497, 8.033], [0.678, 9.783, 1.825], [10.279, 9.934, 4.048], [7.118, 1.711, 2.295], [8.546, 4.981, 5.021], [1.187, 6.8, 4.687], [7.525, 6.396, 3.379], [10.618, 6.12, 6.817]], "Si": [[2.185, 9.304, 10.19], [3.735, 10.057, 6.519], [10.669, 10.622, 2.645], [2.385, 3.691, 4.949], [6.252, 8.462, 0.012], [6.26, 7.093, 2.613], [2.52, 1.701, 7.028], [9.648, 7.268, 7.425], [10.448, 1.552, 6.561], [4.246, 0.158, 3.672], [6.72, 1.799, 0.729], [5.481, 7.819, 6.619], [8.536, 3.473, 5.599], [7.042, 6.717, 8.898], [4.986, 4.927, 3.894], [1.769, 8.545, 1.9], [7.9, 4.329, 10.551], [2.101, 3.812, 0.769], [1.624, 1.766, 2.774], [10.322, 8.753, 10.102], [9.16, 0.156, 0.207], [6.388, 2.288, 3.621], [0.986, 6.046, 6.157]]}}, "run_times": ["melt and quench on the learned potential PET-MAD-S 1.6 (with VASP's single points, to correct its pressure), 6 runs (96 to 101 atoms): 6,143 to 8,176 s each on 4 vCPUs (AMD EPYC).", "r²SCAN+rVV10 relaxation in VASP, 6 runs (96 to 101 atoms): 278 to 1,565 s each on 16 vCPUs (AMD EPYC).", "r²SCAN response to a field in VASP, 4 runs (96 to 101 atoms): 1,213 to 2,446 s each on 16 vCPUs (AMD EPYC).", "r²SCAN+rVV10 force constants in VASP, 4 runs (96 to 101 atoms): 488 to 640 s each on 16 vCPUs (AMD EPYC).", "r²SCAN+rVV10 elastic constants in VASP, with no result: 855 s on 16 vCPUs (Intel Xeon).", "HSE06 levels in VASP, 4 runs (96 to 101 atoms): 132 to 167 s each on 16 vCPUs (AMD EPYC).", "r²SCAN optical spectrum in VASP, 4 runs (96 to 101 atoms): 522 to 579 s each on 16 vCPUs (AMD EPYC).", "r²SCAN response to a field in VASP (again, by damped steps, as the Born charges had missed their sum rule), 2 runs (96 to 101 atoms): 2,267 to 4,014 s each on 16 vCPUs (AMD EPYC).", "r²SCAN+rVV10 elastic constants in VASP, 5 runs (96 to 101 atoms): 710 to 1,449 s each on 16 vCPUs (AMD EPYC, Intel Xeon)."]}